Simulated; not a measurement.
{"formula": "AlNbO4", "space_group": "P2/c", "property": "large polarons", "method": {"name": "r²SCAN, by Fröhlich's model and Feynman's solution of it, from the band masses, the Born charges and the vibrations at Γ", "program": "dft", "known_error": "In our tests on six simple semiconductors and halides, the electrons' coupling lay within 20% of the value that follows from measurements in five (listed by Devreese, arXiv:cond-mat/0004497) and was half of it in CuCl (whose measured phonon we took from memory), and holes, edges of d or f bands and compounds of Pb, Bi or Po weren't tested."}, "notes": ["Masses are in electron masses, at the polar phonons' energy from each band edge, and α is the Fröhlich coupling. The model leaves out short-range forces, which can trap a carrier whatever its α.", "Here k is in the reciprocal vectors of the cell that is given.", "The remaining notes are on the crystal's structure and ground state.", "In a wide-gap oxide of Ti, V, Nb, Ta, Mo or W, the gap in r²SCAN is typically 0 to 15% below the measured edge of absorption, by our tests."], "caution": "Some of these results are doubtful; see the notes after them.", "values": {"electron_frohlich_coupling": 3.17, "electron_polaron_binding_meV": 301, "electron_polaron_mass_m_e": 4.4, "hole_frohlich_coupling": null, "hole_polaron_binding_meV": null, "hole_polaron_mass_m_e": null, "mean_longitudinal_polar_phonon_meV": 91}, "structure": {"cell": {"a": 4.542, "b": 5.45, "c": 4.867, "beta": 91.88}, "sites": [["Al", "2e", 0, 0.1572, 0.25], ["Nb", "2f", 0.5, 0.6894, 0.25], ["O", "4g", 0.2227, 0.11, 0.9299], ["O", "4g", 0.2665, 0.3817, 0.4137]], "relaxed_in": "r²SCAN", "starting_structure": "a calculated one from the Alexandria database"}, "ground_state": {"method": "r²SCAN", "program": "dft", "energy_above_hull_meV_per_atom": 15, "magnetic_order": "none"}, "notes_on_the_results": {"notes": ["ε∞ is 4.63 and ε₀ is 22.0, and 1/ε∞ − 1/ε₀, as a mean over directions, is 0.170. The longitudinal polar modes that screen most lie between 54 and 107 meV.", "Electrons, at a point near k = (0.08, 0.01, −0.47): the conductivity mass is 2.1, and α uses ⟨√m⟩² = 2.3. Summed over the polar modes, α is 3.17, and with a mean phonon of 91 meV the length √(ħ/2mω) is 4.3 Å. The polaron is bound by 301 meV, and its mass is 4.4. So heavy a carrier, with so short a length, may really be a small polaron, which this model doesn't describe. Another valley at Γ, 0.13 eV further from the gap, is left out.", "Holes, at a point near k = (0.26, 0, −0.06): the conductivity mass is 2.2, and α uses ⟨√m⟩² = 2.6. Summed over the polar modes, α is 3.41, and with a mean phonon of 91 meV the length √(ħ/2mω) is 4.0 Å. The polaron is bound by 325 meV, and its mass is 5.6. With the band's anisotropy, the coupling is taken to add to the polaron's mass as α = 3.96 would in a round band. By direction and band, the masses run from about 1.6 to 8.3 or more, so one mass stands for them only roughly. So heavy a carrier, with so short a length, may really be a small polaron, which this model doesn't describe. None of these numbers for the holes counts as a value, since in r²SCAN another valley at a point near k = (0, 0.13, 0), or a flat stretch of the band, lies within 0.05 eV of their edge, and the model leaves that out.", "The remaining notes are on the crystal's structure and ground state.", "The crystal lies 15 meV per atom above another structure of this formula, one from the Materials Project in space group C2/m."]}, "run_times": {"this_property": ["r²SCAN DFPT Γ-point phonons, permittivity and Born charges with their ground state (12 atoms, 90 k-points, further k-points of its own for the field's response): 22 s on 16 vCPUs (Intel Xeon).", "r²SCAN single point with band energies, 2 runs (12 atoms, 90 k-points): 5 s (bands at 197 k-points) and 8 s (bands at 393 k-points) on 16 vCPUs (AMD EPYC).", "r²SCAN single point with band energies, 8 runs (12 atoms, 90 k-points): from 4 s (bands at 19 k-points) to 12 s (bands at 13 k-points) on 4 vCPUs, summing to 69 s.", "Together these used 14 vCPU-minutes."]}}